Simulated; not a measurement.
{"formula": "Ba2Bi2O5", "space_group": "P2_1/c", "property": "point defect", "of": {"defect": "Pb on Bi's site"}, "method": {"name": "r²SCAN supercell at one k-point, searched from several starting structures in PBEsol, relaxed in VASP, given its energies by single points in our DFT code, corrected for its size, and set against HSE06's band edges, with VASP's changes of energy in a larger supercell of 108 atoms", "program": "VASP 6.6.1 for the supercells' structures, with our DFT code for their energies, our DFT code for the band edges and the permittivity, and pydefect 0.10.1 for the correction", "known_error": "Twenty-four acceptors' levels were 0.26 eV from measured ones on average, and mostly too deep; formation energies were 0.5 eV off for Schottky and Frenkel pairs, nearly all in halides, and a like calculation of neutral oxygen vacancies was 0.8 eV off; those tests had no larger supercell, with which 21 acceptors' error fell from 0.22 to 0.16 eV. All those tests but the oxygen vacancies' had VASP's energies for the supercells, and not our DFT code's. The cells weren't relaxed again in our DFT code, which would usually change the energies only slightly."}, "notes": ["Charges from +1 to −1 were calculated, in a supercell of 54 atoms whose images lie 9.7 Å apart. There, at one mean-value k-point, away from Γ, VASP relaxed twelve defect structures with PBEsol, and then, with r²SCAN, the best at each charge that the defect held. A relaxation stops, often at its first step in the second functional, once it is predicted to gain under 4 meV more in the first or 8 meV in the second, and that gain is counted. One that runs out of steps may have up to 50 meV left. The size correction (after Kumagai and Oba) uses a static permittivity of 16 to 69 by axis.", "Spin–orbit coupling is left out, and could move a level in the 6p shell of Pb by half an eV or more, though hardly one in its 6s shell.", "Only the nearest neighbours are listed, so longer bonds may be left out. In such a compound of Bi, HSE06's gap may be too wide as well as too narrow, and the levels' depths err with it. The edges' error also passes into the formation energies of charged states, and of those with a shallow or localised carrier.", "The remaining notes are on the crystal's structure and ground state.", "With spin–orbit coupling a gap in r²SCAN is usually too narrow, so it needn't be nearer the real one than the gap without."], "caution": "The crystal's structure or ground state is in some doubt; see the notes after the results.", "structure": {"cell": {"a": 7.415, "b": 7.543, "c": 6.167, "beta": 100.4}, "sites": [["Ba", "4e", 0.3664, 0.0759, 0.2243], ["Bi", "4e", 0.1293, 0.6199, 0.2298], ["O", "2a", 0, 0, 0], ["O", "4e", 0.3089, 0.7313, 0.961], ["O", "4e", 0.3138, 0.0874, 0.7567]], "relaxed_in": "r²SCAN", "starting_structure": "a calculated one from the Materials Project"}, "values": {"host_band_gap_eV": 2.94, "stable_charges": [1, -1], "transition_levels": [{"charges": "+1/-1", "above_valence_band_eV": 0.98, "below_conduction_band_eV": 1.96}], "formation_energy_with_fermi_level_at_valence_band_top_eV": {"+1": -0.34, "-1": 1.61}, "formation_energy_with_fermi_level_in_mid_gap_eV": 0.15, "growth_for_these_energies": {"favours_the_defect": "most", "chemical_potentials_from_elements_at_0_K_eV": {"Pb": -1.28, "Bi": -1.67}, "in_equilibrium_with": ["solid BaPb₃O₄ from the Materials Project", "solid Ba₂PbO₄ from the Materials Project", "solid Ba₄Pb₃BiO₁₂ from the Materials Project"]}}, "ground_state": {"method": "r²SCAN", "program": "our DFT code", "energy_above_hull_meV_per_atom": 0, "magnetic_order": "none"}, "notes_on_the_results": {"notes": ["Aligned by the mean electrostatic potential, HSE06's valence-band top lies 0.47 eV below r²SCAN's, and its conduction-band bottom 0.16 eV above r²SCAN's, whose gap is 2.31 eV with the supercell's settings. These values leave out spin–orbit coupling, which narrows the ground state's gap by 0.12 eV. Unless it is said below, a deep level stays put while those edges move, so its depth changes by that edge's shift.", "The formation energies and levels are from single points in our DFT code with r²SCAN, at the same k-point, on the structures that VASP relaxed: the perfect cell's and the defect's at charges of +1, 0 and −1, and also as the trapped hole distorts it. The elements' energies are our DFT code's too, as the chemical potentials are. The structures, the spins, the orbitals that decide which states count, the changes in the larger supercell and the relaxation that follows a capture are VASP's. So are r²SCAN's own gap and band edges above.", "With r²SCAN, VASP also relaxed the states that are stable or nearly so in a larger supercell, of 108 atoms whose images lie 12.9 Å apart, and corrected them likewise. That changed their energies by −0.05 eV at +1, +0.05 eV at 0, +0.06 eV at 0 with the hole trapped and −0.03 eV at −1. The results include those changes, while the structures, the relaxation that follows a capture and any other state's energy are the first cell's. Counting from the valence-band top, the first cell alone gave (+1/−1) at 0.97 eV.", "The level (+1/−1) takes more than one electron at once (negative U), and there the charge 0 lies 0.22 eV higher with its hole self-trapped (and its self-interaction taken out).", "At a charge of −1, it has 4 O at 2.17 to 2.57 Å, where Bi had 4 O at 2.06 to 2.45 Å. At a charge of +1, it has 5 O at 2.11 to 2.31 Å, where Bi had 4 O at 2.06 to 2.45 Å, and lies 0.3 Å off the site, and one O atom has moved 1.0 Å towards the defect's site.", "The following capture's numbers are only for information, and aren't settled, since one of its two states is never stable. At a charge of 0 the defect can capture an electron from the conduction-band bottom, which frees 2.18 eV. The atoms then move, by 3.3 amu^½ Å in mass-weighted distance, and give 0.78 eV to phonons, so the emission peaks at 1.40 eV. Of that relaxation, 0.32 eV is the correction for the cell's size, mostly for the ions' polarisation beyond it. The motion and its forces are only those within the cell. By the forces that set off that motion, the phonons' mean energy is 46 meV, and so the Huang–Rhys factor is 17. That makes the band 0.44 eV wide at half its height in the cold, and 0.53 eV at 300 K. The two states' parabolas cross 0.63 eV up, which is the classical barrier to capture without light. Any error in HSE06's gap passes into these energies. This capture is at the level (0/−1), 0.75 eV above the valence-band top and 2.18 eV below the conduction-band bottom. That isn't among the levels above, since the state at a charge of 0 misses being stable by 0.22 eV where it comes nearest. In that state the hole traps itself. 25% of its orbital is on one O, with 22% on one Pb, 19% in all on two more O and 9% on one Bi, up to 4.7 Å away. The first O's bond to Bi, of 2.19 Å, lengthens by 0.11 Å, its bond to Pb, of 2.39 Å, shortens by 0.09 Å, and its 2 bonds to Ba, of 2.79 to 2.83 Å, lengthen by between 0.04 and 0.10 Å.", "With the Fermi level at the valence-band top, the formation energy is 0.86 eV at a charge of 0. By these runs that charge is never stable.", "O₂ is taken as no richer than at 1000 K and 1 bar, and all else is at 0 K. With the Fermi level less than 0.34 eV above the valence-band top, or less than 1.32 eV below the conduction-band bottom, its energy is below zero, so it would form until it had pushed the Fermi level back.", "The remaining notes are on the crystal's structure and ground state.", "Learned potentials relaxed some other structures of this formula and put them higher, and DFT didn't calculate them, so one may still be lower.", "Without spin–orbit coupling, a wide gap in r²SCAN of an oxide of Bi is typically within about 10% of the measured edge of absorption."]}, "run_times": {"this_property": ["Our DFT code, r²SCAN single point, 6 runs: from 12 s (18 atoms, 36 k-points) to 1.8 min (54 atoms, 1 k-point, spin-polarised) on 4 vCPUs, summing to 5.1 min.", "Our DFT code, HSE06 single point with band energies (18 atoms, 36 k-points, bands at 6 k-points): 2.6 min on 16 vCPUs (AMD EPYC).", "Our DFT code, r²SCAN single point with band energies, 2 runs (18 atoms, 60 k-points): 18 s (bands at 13 k-points) and 21 s (bands at 4 k-points) on 4 vCPUs.", "Our DFT code, r²SCAN DFPT Γ-point phonons, permittivity and Born charges with their ground state (18 atoms, 48 k-points, further k-points of its own for the field's response): 74 s on 16 vCPUs (AMD EPYC).", "Our DFT code, r²SCAN DFPT Γ-point phonons with their ground state (18 atoms, 160 k-points): 1.9 min on 16 vCPUs (AMD EPYC).", "pydefect, finite-size charge corrections, 22 runs: 2 to 5 s each on 4 vCPUs (AMD EPYC), summing to 72 s.", "Its runs, timed or not, include those on the perfect crystal, and any on an element, but not those behind its hull of competing phases."]}}